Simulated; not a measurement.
{"material": "amorphous La₀.₉Ti₀.₁O₁.₅₅ on SiGe", "family": "amorphous insulators on silicon, germanium and other cubic channels", "design": {"channel": "SiGe", "host": "La", "guest": "Ti", "share": 0.1, "nitrogen": 0}, "what": "one cell of amorphous La₀.₉Ti₀.₁O₁.₅₅", "formula": "La32Ti4O56", "method": "Quenched from the melt with the learned potential PET-MAD, which also gave the vibrations, and relaxed with its cell in r²SCAN (our DFT code). The gap with vibrations is from one snapshot, so its difference from the gap at rest is noisy. A gap is at Γ. It passes over one filled level for every 20 anions, and up to as many empty ones that are spread over fewer than ten atoms. The optical permittivity is from r²SCAN in VASP.", "check_against_measurements": {"summary": "This method failed its check, against internal photoemission from one group on 12 channels and photoemission from seven groups on silicon. Between channels, a change in the insulator's conduction edge over the channel's valence edge was 0.68 eV off (root mean square), where 0.5 was allowed and predicting no change gives 0.70. A change of insulator was 0.69 eV off for electrons, against 0.64, and 0.87 for holes, against 0.92. Without silica, both were about twice as far off as predicting no change. Against internal photoemission, the conduction edges of insulators other than silica lay 0.5 eV too low on silicon, on average, and 0.5 eV too high on germanium. Barriers for holes were 0.7 eV too high on average, and Al₂O₃'s and HfO₂'s on silicon 0.9 to 2.3 eV too high. Nine of the alloy channels weren't compared, SiGe among them. The channel's gap, which the barrier for electrons subtracts, is unchecked, as are the density, the permittivity and the bonds.", "properties": {}}, "caveats": ["By our own rule, a cell is partly crystallised if its cations' strongest Bragg peak is over half a perfect crystal's. Glassy ones have 0.15 to 0.4 of it, and some lie between.", "The hybrid's gaps of these glasses can miss those of real films by about 2 eV either way. Silica's is 9.9 eV against a measured 8.9 (Afanas'ev and Stesmans, 2000)."], "quench_ps": 13.8, "partly_crystallised": true, "density_g_cm3": 6.184, "optical_permittivity_zz": 4.426, "gap_ev": {"r2scan": 3.895, "hse06": 4.895, "dielectric_dependent_pbe0": 5.43, "dielectric_dependent_pbe0_with_vibrations": 5.351}, "cations": {"La": {"anions_around": 6.719, "median_bond_angstrom": 2.478}, "Ti": {"anions_around": 5.25, "median_bond_angstrom": 1.901}}, "largest_force_left_ev_angstrom": 0.05, "structure_from_learned_potential": {"lattice_angstrom": [[11.405, 0.0, 0.0], [0.0, 11.405, 0.0], [0.0, 0.0, 11.405]], "sites_fractional": [["O", 0.8267, 0.6837, 0.5608], ["O", 0.4794, 0.7122, 0.487], ["Ti", 0.4502, 0.6493, 0.0861], ["La", 0.0207, 0.0388, 0.9146], ["O", 0.8556, 0.2331, 0.4692], ["La", 0.5421, 0.8033, 0.3233], ["La", 0.9582, 0.5475, 0.6498], ["La", 0.4519, 0.3562, 0.0283], ["O", 0.1844, 0.0411, 0.2957], ["O", 0.285, 0.8776, 0.5028], ["O", 0.4082, 0.7843, 0.9886], ["O", 0.5117, 0.4998, 0.1714], ["O", 0.759, 0.043, 0.3146], ["La", 0.2658, 0.6604, 0.4697], ["La", 0.732, 0.4358, 0.8555], ["O", 0.555, 0.5703, 0.9394], ["O", 0.4413, 0.1925, 0.2392], ["O", 0.8214, 0.512, 0.0315], ["O", 0.1036, 0.3567, 0.6161], ["La", 0.1403, 0.3733, 0.8444], ["La", 0.078, 0.3757, 0.37], ["O", 0.3376, 0.5603, 0.9804], ["O", 0.4504, 0.4538, 0.5258], ["Ti", 0.7919, 0.3922, 0.4372], ["O", 0.6688, 0.4944, 0.399], ["O", 0.2064, 0.9959, 0.0147], ["O", 0.92, 0.4898, 0.431], ["La", 0.3643, 0.0678, 0.3996], ["O", 0.6295, 0.0233, 0.094], ["O", 0.1392, 0.1663, 0.7595], ["La", 0.6325, 0.598, 0.5747], ["O", 0.977, 0.8956, 0.2423], ["O", 0.7586, 0.7427, 0.2835], ["O", 0.6374, 0.7924, 0.6959], ["O", 0.8248, 0.6208, 0.7939], ["La", 0.9809, 0.0678, 0.357], ["La", 0.1853, 0.8598, 0.2006], ["O", 0.086, 0.2452, 0.991], ["O", 0.5911, 0.729, 0.1181], ["O", 0.2895, 0.3697, 0.1496], ["La", 0.118, 0.9085, 0.6142], ["Ti", 0.1924, 0.2202, 0.5863], ["O", 0.0245, 0.4634, 0.1852], ["O", 0.2763, 0.9046, 0.7515], ["La", 0.7046, 0.0688, 0.5042], ["La", 0.5129, 0.3056, 0.6354], ["La", 0.2248, 0.7426, 0.8743], ["O", 0.9171, 0.9198, 0.5167], ["O", 0.8598, 0.0491, 0.7638], ["La", 0.9147, 0.3168, 0.0924], ["La", 0.4373, 0.982, 0.0617], ["La", 0.2135, 0.1826, 0.1411], ["O", 0.8681, 0.0941, 0.0335], ["La", 0.193, 0.5566, 0.1587], ["La", 0.4183, 0.3903, 0.3425], ["La", 0.9362, 0.7369, 0.3946], ["O", 0.3898, 0.664, 0.7462], ["O", 0.0878, 0.1134, 0.5379], ["La", 0.6086, 0.7757, 0.8973], ["O", 0.3814, 0.1725, 0.9916], ["La", 0.9393, 0.6658, 0.9564], ["La", 0.697, 0.1039, 0.9003], ["O", 0.3681, 0.687, 0.2164], ["La", 0.8419, 0.8341, 0.7033], ["La", 0.3227, 0.0883, 0.8203], ["La", 0.4497, 0.86, 0.6368], ["La", 0.7944, 0.9084, 0.1472], ["O", 0.6597, 0.285, 0.0132], ["O", 0.781, 0.3486, 0.2615], ["O", 0.1186, 0.7256, 0.0493], ["La", 0.9044, 0.2295, 0.6716], ["O", 0.133, 0.7068, 0.3204], ["O", 0.7965, 0.8342, 0.9483], ["La", 0.647, 0.1914, 0.2233], ["O", 0.9278, 0.365, 0.8184], ["O", 0.2529, 0.2577, 0.4381], ["O", 0.5228, 0.9795, 0.8502], ["O", 0.687, 0.2342, 0.7399], ["La", 0.7093, 0.5513, 0.2], ["O", 0.0295, 0.2266, 0.2404], ["O", 0.0867, 0.5725, 0.8354], ["O", 0.5669, 0.4838, 0.7367], ["O", 0.586, 0.2197, 0.4509], ["O", 0.3678, 0.3856, 0.8178], ["O", 0.0303, 0.8445, 0.8078], ["O", 0.3465, 0.1599, 0.6273], ["Ti", 0.4373, 0.5359, 0.8254], ["O", 0.0879, 0.7019, 0.5709], ["O", 0.5405, 0.959, 0.4745], ["O", 0.778, 0.4201, 0.6013], ["O", 0.2419, 0.4941, 0.3573], ["O", 0.4024, 0.9278, 0.2514]]}, "structure_after_r2scan": {"lattice_angstrom": [[11.186, 0.033, -0.145], [0.033, 11.42, -0.1], [-0.145, -0.1, 11.633]], "sites_fractional": [["O", 0.8256, 0.6837, 0.5635], ["O", 0.476, 0.7106, 0.4829], ["Ti", 0.4563, 0.6504, 0.0758], ["La", 0.0227, 0.036, 0.9191], ["O", 0.8556, 0.2342, 0.4669], ["La", 0.5375, 0.8002, 0.3221], ["La", 0.9575, 0.5467, 0.6534], ["La", 0.4517, 0.3588, 0.0257], ["O", 0.1869, 0.0444, 0.2997], ["O", 0.2804, 0.8769, 0.5065], ["O", 0.4156, 0.779, 0.9726], ["O", 0.5136, 0.5054, 0.1674], ["O", 0.7557, 0.0417, 0.3108], ["La", 0.2662, 0.6537, 0.482], ["La", 0.7305, 0.4335, 0.8585], ["O", 0.554, 0.5656, 0.9376], ["O", 0.4376, 0.2067, 0.2433], ["O", 0.8205, 0.5141, 0.0324], ["O", 0.0992, 0.3606, 0.6162], ["La", 0.1407, 0.371, 0.8517], ["La", 0.0799, 0.3821, 0.3682], ["O", 0.3352, 0.5592, 0.9732], ["O", 0.4465, 0.4573, 0.5298], ["Ti", 0.7883, 0.3897, 0.4362], ["O", 0.6557, 0.4864, 0.3952], ["O", 0.209, 0.9914, 0.0277], ["O", 0.9141, 0.4906, 0.4303], ["La", 0.3719, 0.0776, 0.403], ["O", 0.6288, 0.0228, 0.0893], ["O", 0.1426, 0.1736, 0.7587], ["La", 0.6294, 0.5955, 0.5754], ["O", 0.9761, 0.8952, 0.2503], ["O", 0.7563, 0.7409, 0.2894], ["O", 0.6349, 0.7871, 0.6942], ["O", 0.8155, 0.6216, 0.7962], ["La", 0.985, 0.0731, 0.3568], ["La", 0.1852, 0.8588, 0.21], ["O", 0.0846, 0.2392, 0.9912], ["O", 0.5982, 0.7319, 0.1115], ["O", 0.2843, 0.3718, 0.1314], ["La", 0.1194, 0.9143, 0.6162], ["Ti", 0.1917, 0.2245, 0.5886], ["O", 0.0237, 0.4667, 0.187], ["O", 0.2751, 0.9094, 0.7556], ["La", 0.7082, 0.0646, 0.4967], ["La", 0.5133, 0.306, 0.6348], ["La", 0.2213, 0.7414, 0.8719], ["O", 0.9094, 0.9245, 0.5187], ["O", 0.8629, 0.0501, 0.7667], ["La", 0.9141, 0.3132, 0.0951], ["La", 0.4345, 0.9682, 0.0553], ["La", 0.2196, 0.1812, 0.1433], ["O", 0.8718, 0.0892, 0.0371], ["La", 0.1972, 0.5593, 0.1593], ["La", 0.4344, 0.3982, 0.3454], ["La", 0.9362, 0.7401, 0.4021], ["O", 0.3771, 0.6562, 0.7394], ["O", 0.0851, 0.1151, 0.5409], ["La", 0.6171, 0.766, 0.8914], ["O", 0.3905, 0.1676, 0.9934], ["La", 0.9385, 0.6652, 0.9563], ["La", 0.6966, 0.1022, 0.9017], ["O", 0.3701, 0.6994, 0.1994], ["La", 0.8423, 0.8365, 0.7018], ["La", 0.3318, 0.0945, 0.8173], ["La", 0.4497, 0.8633, 0.6377], ["La", 0.7921, 0.904, 0.1491], ["O", 0.6668, 0.2841, 0.0159], ["O", 0.7787, 0.3449, 0.2615], ["O", 0.1193, 0.7272, 0.05], ["La", 0.9022, 0.2286, 0.6713], ["O", 0.1347, 0.7053, 0.3281], ["O", 0.8007, 0.8359, 0.951], ["La", 0.643, 0.1883, 0.216], ["O", 0.9278, 0.366, 0.8136], ["O", 0.2502, 0.2612, 0.4452], ["O", 0.5271, 0.9786, 0.8428], ["O", 0.684, 0.2376, 0.7464], ["La", 0.7162, 0.5494, 0.203], ["O", 0.0325, 0.2292, 0.2417], ["O", 0.0843, 0.5713, 0.8349], ["O", 0.565, 0.4866, 0.7366], ["O", 0.5738, 0.2143, 0.4541], ["O", 0.369, 0.3783, 0.8144], ["O", 0.0285, 0.8419, 0.8098], ["O", 0.3492, 0.1559, 0.6265], ["Ti", 0.4314, 0.5326, 0.8215], ["O", 0.0864, 0.7028, 0.5774], ["O", 0.5416, 0.9551, 0.4778], ["O", 0.7727, 0.4176, 0.5966], ["O", 0.2514, 0.4951, 0.352], ["O", 0.4104, 0.939, 0.2497]]}, "run_times": ["r²SCAN and HSE06 on the channel's crystal in our DFT code (8 atoms): 40 s on 16 vCPUs (AMD EPYC).", "melt, quench and vibrations of the glass with PET-MAD, 6 runs (92 atoms): 1,781 to 1,910 s each on 4 vCPUs (AMD EPYC).", "r²SCAN relaxation of the glass in our DFT code, 6 runs (92 atoms): 167 to 620 s each on 16 vCPUs (AMD EPYC).", "levels of the glass in our DFT code, once with HSE06 and twice with dielectric-dependent PBE0, 6 runs (92 atoms): 241 to 458 s each on 16 vCPUs (AMD EPYC, Intel Xeon).", "melt and quench of the insulator on the channel with PET-MAD, 10 runs (211 atoms): 438 to 1,113 s each on 16 vCPUs (AMD EPYC, Intel Xeon).", "r²SCAN relaxation of the stack in our DFT code, 10 runs (211 atoms): 295 to 968 s each on 16 vCPUs (Intel Xeon)."]}